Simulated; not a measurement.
{"formula": "KMnScTe3", "space_group": "Cmcm", "property": "effective masses", "method": {"name": "r²SCAN+rVV10 without spin–orbit coupling or phonons, as the bare bands' conductivity masses, averaged over each edge's carriers at 300 K", "program": "The DFT code and BoltzTraP2 26.3.1", "known_error": "We have no test on magnets, whose masses depend strongly on the functional."}, "notes": ["A carrier's mass is the harmonic mean over directions.", "The distance to the next band is the least at one k-point, among the states within 0.1 eV of the edge.", "The masses are averaged over magnetic domains.", "Spin–orbit coupling on its heavy atoms can change the masses markedly.", "The moments are held in their order, which a real crystal may have lost at 300 K. Another order, even of nearly the same energy, can halve or double a heavy mass.", "The remaining notes are on the crystal's structure and ground state.", "Without a U, the gap in r²SCAN+rVV10 of a compound with moments on an open d shell can be several times too narrow.", "With spin–orbit coupling a gap in r²SCAN+rVV10 is usually too narrow, so it needn't be nearer the real one than the gap without.", "r²SCAN+rVV10 can choose the wrong magnetic order, or give one to a crystal that really has none."], "caution": "The crystal's structure or ground state is in some doubt; see the notes after the results.", "values": {"electron_mass_mₑ": 1.6, "electron_masses_by_direction_mₑ": {"along c": 0.88, "along a": 1.4, "along b": 19}, "electron_density_of_states_mass_mₑ": 3.4, "effective_density_of_conduction_states_at_300_K_per_cm3": 1.6e+20, "distance_to_the_next_conduction_band_of_its_spin_eV": 0.0, "hole_mass_mₑ": 0.74, "hole_masses_by_direction_mₑ": {"along a": 0.33, "along c": 1.6, "along b": 2.2}, "hole_density_of_states_mass_mₑ": 0.99, "effective_density_of_valence_states_at_300_K_per_cm3": 2.5e+19, "distance_to_the_next_valence_band_of_its_spin_eV": 0.03}, "structure": {"cell": {"a": 4.251, "b": 15.453, "c": 11.229}, "sites": [["K", "4c", 0, 0.2484, 0.25], ["Mn", "4c", 0, 0.5368, 0.25], ["Sc", "4a", 0, 0, 0], ["Te", "4c", 0, 0.9297, 0.25], ["Te", "8f", 0, 0.3716, 0.5495]], "relaxed_in": "r²SCAN+rVV10", "starting_structure": "a calculated one from the Alexandria database"}, "ground_state": {"method": "r²SCAN+rVV10", "program": "dft", "energy_above_hull_meV_per_atom": 0, "magnetic_order": "antiferromagnetic"}, "notes_on_the_results": {"notes": ["The magnetic cell is twice as large as the crystal's primitive cell. That folds the bands, so the next band can be the same one, brought from another wavevector.", "The remaining notes are on the crystal's structure and ground state.", "The ground state's band edges weren't searched for again with spin–orbit coupling, so its gap with that may be too wide."]}, "run_times": {"this_property": ["r²SCAN+rVV10 single point with band energies, 7 runs (24 atoms, 60 k-points, spin-polarised): from 21 s (bands at 1 k-point) to 7.8 min (bands at 257 k-points) on 16 vCPUs, summing to 21 min.", "BoltzTraP2, band interpolation and Boltzmann transport (24 atoms, 24 bands, 696 irreducible k-points): 14 s on 4 vCPUs (Intel Xeon).", "Together these used 5.5 vCPU-hours."]}}